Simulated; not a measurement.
{"formula": "TaMnRh2", "space_group": "I4/mmm", "property": "electric field gradients and quadrupole couplings", "method": {"name": "r²SCAN", "program": "dft", "known_error": "In our tests on 74 crystals, none a known magnet or with a U, 83 quadrupole couplings lay typically 10% from the measured ones, but small ones can be far off, and in four salts with nearly degenerate d orbitals Fe's Mössbauer splittings were mostly 1.6 to 3 times too large."}, "notes": ["The gradients are for atoms at rest. Vzz is the tensor's principal value of largest size. A coupling is the size of eQVzz/h, for the isotope's tabulated quadrupole moment Q (Stone, IAEA, INDC(NDS)-0833, 2021).", "Spin–orbit coupling is left out, which can move the gradients at and beside Ta. In our tests it moved some heavy elements' by next to nothing, and Bi's in Bi₂Se₃ by over half.", "The gradients are those of the magnetic state, whose order, uneven filling of the orbitals or slight distortion can give a site a gradient or an asymmetry that the structure's symmetry forbids. Where it makes a site's atoms differ, the largest is given. An NQR line leaves out the hyperfine field of that order, which would split it.", "The remaining notes are on the crystal's structure and ground state.", "r²SCAN can give a metal moments that are too large, or that the real one lacks, and can choose the wrong order."], "caution": "Some of these results are doubtful; see the notes after them.", "values": {"sites": {"Ta": {"Vzz_1e21_V_per_m2": -1.73, "asymmetry": 0.0, "isotope": "181Ta", "quadrupole_coupling_size_MHz": 133, "highest_NQR_line_MHz": 28.4}, "Mn": {"Vzz_1e21_V_per_m2": -0.56, "asymmetry": 0.0, "Vzz_axis": "along c", "isotope": "55Mn", "quadrupole_coupling_size_MHz": 4.47, "highest_NQR_line_MHz": 1.34}, "Rh": {"Vzz_1e21_V_per_m2": 2.18, "asymmetry": 0.26}}}, "structure": {"cell": {"a": 4.136, "c": 6.96}, "sites": [["Ta", "2a", 0, 0, 0], ["Mn", "2b", 0, 0, 0.5], ["Rh", "4d", 0, 0.5, 0.25]], "relaxed_in": "r²SCAN", "starting_structure": "a calculated one from the Alexandria database"}, "ground_state": {"method": "r²SCAN", "program": "dft", "energy_above_hull_meV_per_atom": 0, "magnetic_order": "antiferromagnetic"}, "notes_on_the_results": {"notes": ["By Löwdin's projections, Mn's d orbitals hold 5.46 electrons, and dxy + dx²−y² − (dxz + dyz)/2 − dz² is 0.00, with z along the axis of Vzz. These counts move charge from anions to cations, so they compare only between sites with like neighbours, and to about 0.03 electron. A positive imbalance makes Vzz more positive, but uneven p orbitals, which aren't counted, often outweigh it.", "At Ta and Rh, a coarser mesh of k-points may change the gradient by up to a quarter, or by 0.04 × 10²¹ V/m² where it is small."]}, "run_times": {"this_property": ["r²SCAN single point with electric field gradients, 2 runs (16 atoms, spin-polarised): 46 s (392 k-points) and 78 s (864 k-points) on 16 vCPUs (Intel Xeon).", "r²SCAN single point (16 atoms, 864 k-points, spin-polarised): 95 s on 16 vCPUs (Intel Xeon).", "Together these used 58 vCPU-minutes."]}}